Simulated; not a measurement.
{"formula": "RbAuH2", "space_group": "I4/mcm", "property": "Mössbauer parameters", "of": {"nucleus": "197Au"}, "method": {"name": "r²SCAN", "program": "dft", "known_error": "Those of linear gold(I) were 11 to 38% too small, and those of square-planar gold(III) up to 1.9 mm/s off, most of all where the measured one is near zero."}, "notes": ["Spin–orbit coupling is left out, which can move the gradients at and beside Au. In our tests it moved some heavy elements' by next to nothing, and Bi's in Bi₂Se₃ by over half.", "The line was fitted to shifts from −1.47 to +2.45 mm/s, so one outside that range may be further off.", "The remaining notes are on the crystal's structure and ground state.", "The gap in r²SCAN is typically 20 to 30% too narrow, by our tests."], "caution": "The crystal's structure or ground state is in some doubt; see the notes after the results.", "structure": {"cell": {"a": 6.388, "c": 7.652}, "sites": [["Rb", "4a", 0, 0, 0.25], ["Au", "4d", 0, 0.5, 0], ["H", "8h", 0.1824, 0.6824, 0]], "relaxed_in": "r²SCAN", "starting_structure": "a calculated one, made by putting other elements into a structure from the Materials Project or the Crystallography Open Database and relaxing it with the learned potential PET-OMat"}, "values": {"sites": {"Au": {"isomer_shift_mm_per_s": null, "quadrupole_splitting_mm_per_s": -10.21, "Vzz_1e21_V_per_m2": -96.2, "asymmetry": 0.05, "Vzz_axis": "at right angles to c (towards a neighbouring H)"}}}, "ground_state": {"method": "r²SCAN", "program": "dft", "energy_above_hull_meV_per_atom": 0, "magnetic_order": "none"}, "notes_on_the_results": {"notes": ["The parameters are for atoms at rest. Velocities are for the γ ray of 77.3 keV. The splitting has the sign of eQVzz, for the ground level's tabulated quadrupole moment Q of +547 mb (Stone, IAEA, INDC(NDS)-0833, 2021).", "At Au the isomer shift comes out as +5.35 mm/s.", "By Löwdin's projections in the DFT code, Au's d orbitals hold 9.74 electrons, and dxy + dx²−y² − (dxz + dyz)/2 − dz² is +0.23, with z along the axis of Vzz. These counts move charge from anions to cations, so they compare only between sites with like neighbours, and to about 0.03 electron. A positive imbalance makes Vzz more positive, but uneven p orbitals, which aren't counted, often outweigh it.", "The isomer shift is against a source in Pt, from the density at the nucleus by a straight line that is fitted to the measured shifts of 12 sites. It misses those by nearly a fifth of their range, so the shift isn't given as a value.", "The remaining notes are on the crystal's structure and ground state.", "Learned potentials relaxed some other structures of this formula and put them higher, and DFT didn't calculate them, so one may still be lower."]}, "run_times": {"this_property": ["r²SCAN single point with electric field gradients (8 atoms, 256 k-points): 30 s on 4 vCPUs (Intel Xeon).", "r²SCAN single point (8 atoms, 256 k-points): 10 s on 4 vCPUs (Intel Xeon).", "Together these used 2.7 vCPU-minutes."]}}